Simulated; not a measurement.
{"formula": "Sm2Ti2O5S2", "space_group": "I4/mmm", "property": "effective masses", "method": {"name": "r²SCAN without spin–orbit coupling or phonons, as the bare bands' conductivity masses, averaged over each edge's carriers at 300 K", "program": "Our DFT code and BoltzTraP2 26.3.1"}, "notes": ["A carrier's mass is the harmonic mean over directions.", "The distance to the next band is the least at one k-point, among the states within 0.1 eV of the edge.", "Real 4f levels, which are left out, can lie within the gap, and then take the place of a band edge.", "Values are capped at 50 mₑ. A heavier mass is only rough, and the interpolation's noise can make it far too light.", "The remaining notes are on the crystal's structure and ground state.", "Sm is calculated as trivalent, with its 4f electrons held in the core, so their moment and levels are left out. Its PAW file is pslibrary's, regenerated with an added f projector that was set by agreement with VASP.", "The gap in r²SCAN is typically 20 to 30% too narrow, by our tests."], "caution": "Some of these results are doubtful; see the notes after them.", "values": {"electron_mass_mₑ": 0.92, "electron_masses_by_direction_mₑ": {"in the ab plane": 0.61, "along c": "over 50"}, "electron_density_of_states_mass_mₑ": 2.1, "effective_density_of_conduction_states_at_300_K_per_cm3": 7.5e+19, "conduction_bottom_at": "Γ", "distance_to_the_next_conduction_band_eV": 0.02, "hole_mass_mₑ": 0.73, "hole_masses_by_direction_mₑ": {"in the ab plane": 0.48, "along c": "over 50"}, "hole_density_of_states_mass_mₑ": 2.4, "effective_density_of_valence_states_at_300_K_per_cm3": 9.4e+19, "valence_top_at": "Γ", "distance_to_the_next_valence_band_eV": 0.0}, "structure": {"cell": {"a": 3.816, "c": 23.136}, "sites": [["Sm", "4e", 0, 0, 0.3344], ["Ti", "4e", 0, 0, 0.0776], ["O", "2a", 0, 0, 0], ["O", "8g", 0, 0.5, 0.0972], ["S", "4e", 0, 0, 0.2038]], "relaxed_in": "r²SCAN", "starting_structure": "a measured one from the Crystallography Open Database"}, "ground_state": {"method": "r²SCAN", "program": "our DFT code", "energy_above_hull_meV_per_atom": 0, "magnetic_order_without_4f_moments": "none"}, "notes_on_the_results": {"notes": ["Electrons, whose edge lies at Γ: 0.61 mₑ in the ab plane and 7200 along c, with a harmonic mean of 0.92. Their density-of-states mass, with all bands and valleys, is 2.08 mₑ. At the edge's own wavevector, the next band lies 0.03 eV higher. Among the states within 0.1 eV of the edge, that vertical distance falls to about 0.02 eV.", "Holes, whose edge lies at Γ: 0.48 mₑ in the ab plane and over 220 along c, with a harmonic mean of 0.73. Their density-of-states mass, with all bands and valleys, is 2.42 mₑ. Two bands meet at the edge.", "The gap of these bands, 1.15 eV, is well under HSE06's, 1.97, so their edges may be other states than the real ones, or have other shapes."], "on_the_method": {"known_error": "These bands' gap is far from HSE06's, which our tests don't cover, and a light band's mass can then be off by a factor of two or more."}}, "run_times": {"this_property": ["Our DFT code, r²SCAN single point with band energies, 3 runs (11 atoms, 49 k-points): from 6 s (bands at 2 k-points) to 12 s (bands at 93 k-points) on 4 vCPUs (AMD EPYC), summing to 27 s.", "Our DFT code, r²SCAN single point with band energies, 4 runs (11 atoms, 49 k-points): from 7 s (bands at 159 k-points) to 11 s (bands at 320 k-points) on 16 vCPUs (AMD EPYC), summing to 37 s.", "BoltzTraP2, band interpolation and Boltzmann transport (11 atoms, 5 bands, 533 irreducible k-points): 18 s on 4 vCPUs (AMD EPYC).", "Together these used 13 vCPU-minutes."]}}